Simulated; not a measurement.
{"formula": "CrAgAu6", "space_group": "P4/mmm", "property": "orbital make-up of the electronic states", "method": {"name": "r²SCAN, with Löwdin's projections of the states", "program": "our DFT code", "known_error": "In our tests on 61 crystals, our DFT code and VASP agreed within 0.05 eV on a centre and 1 point on a share nine times in ten, but another choice of orbitals often changes a share by 10 to 60% of itself, and typically moves a centre by 0.1 eV, or by 0.3 for an early metal's d and 0.7 for a metal's p."}, "notes": ["Our DFT code projects the states on free atoms' orbitals, made orthogonal by Löwdin's method, and our own script averages over energy, so counts and shares are approximate.", "A shell's centre is the mean energy of the middle 80% of its filled states, over all its element's atoms, and its marks are the means around their 10% and 90% points. Its count includes its share of the bonds, so a formally empty shell has one too.", "Energies are from the Fermi level, and states are counted down to −12 eV, or −17 for Cr 3d. A shell may have gaps between its marks, so its centre is a mean and needn't be a level. Weight in a distant band can pull a mark far out, and the centre too.", "Densities of states are of both spins, and are converged to about 5%, except beside narrow peaks and in dips. Those at the Fermi level are averaged over about 0.1 eV, so beside a steep edge they take in its tail.", "These states are calculated without spin–orbit coupling, which would split Au 5d.", "The remaining notes are on the crystal's structure and ground state.", "r²SCAN puts the magnetic metals Cr, Fe and Co too low in energy beside many of their compounds, so one that has been made can seem unstable, most of all where that element is among its competing phases.", "r²SCAN can give a metal moments that are too large, or that the real one lacks, and can choose the wrong order."], "caution": "Some of these results are doubtful; see the notes after them.", "values": {"filled_shells": {"Cr 3d": {"electrons_per_atom": 5.0, "centre_eV": -1.47, "lower_mark_eV": -4.8, "upper_mark_eV": -0.6}, "Ag 4d": {"electrons_per_atom": 9.9, "centre_eV": -4.59, "lower_mark_eV": -6.3, "upper_mark_eV": -2.9}, "Au 5d": {"electrons_per_atom": 9.7, "centre_eV": -4.49, "lower_mark_eV": -6.4, "upper_mark_eV": -2.5}}, "states_at_the_fermi_level_per_eV_per_atom": 0.28, "mean_states_per_eV_per_atom_in_ranges_from_the_fermi_level": {"−1.5 to 0 eV": 0.55, "−0.3 to 0 eV": 0.3, "0 to 0.3 eV": 0.28, "0 to 1.5 eV": 0.3}, "shares_at_the_fermi_level_percent": {"Au 5d": 25, "Cr 3d": 11, "Ag 4d": 1, "the rest": 63}, "states_at_the_fermi_level_per_eV_per_atom_of_its_element": {"Cr 3d": 0.25, "Ag 4d": 0.024, "Au 5d": 0.09}}, "structure": {"cell": {"a": 4.112, "c": 8.158}, "sites": [["Cr", "1a", 0, 0, 0], ["Ag", "1b", 0, 0, 0.5], ["Au", "1c", 0.5, 0.5, 0], ["Au", "1d", 0.5, 0.5, 0.5], ["Au", "4i", 0, 0.5, 0.246]], "relaxed_in": "r²SCAN", "starting_structure": "a calculated one from the Alexandria database"}, "ground_state": {"method": "r²SCAN", "program": "our DFT code", "energy_above_hull_meV_per_atom": 12, "magnetic_order": "ferromagnetic"}, "notes_on_the_results": {"notes": ["Within 1.5 eV of the Fermi level the density of states, per eV and atom and averaged over about 0.1 eV, is highest (1.03) at −0.85 eV. It stays above half of that from −1.23 to −0.53 eV. Within 1.5 eV of the Fermi level it is lowest (0.26) at the lower end of that range.", "The rest of the states lies in shells that aren't named, such as most elements' outer s, or in no orbital, as between the atoms. At the Fermi level it is so large that the named shells are a poor description. Most metals' empty p shells aren't projected on, so their neighbours' counts and shares take in part of that weight."]}, "run_times": {"this_property": ["Our DFT code, r²SCAN single point with density of states (8 atoms, 405 k-points, 2,048-point k-mesh for the density of states, spin-polarised): 35 s on 16 vCPUs (AMD EPYC)."]}}